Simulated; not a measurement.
{"formula": "La6As3PS2", "space_group": "C2/m", "property": "Bader charges", "method": {"name": "r²SCAN+rVV10, with Bader's analysis of the density", "program": "our DFT code", "known_error": "In our tests on over 100 crystals, our DFT code's and VASP's mean charges of an element differed by 0.01 e in the median, and by about 0.3 e at most, in perchlorates, where our DFT code's match a calculation with all the electrons."}, "notes": ["A Bader charge is not an oxidation state: in a salt it's usually smaller, and in an alloy it also counts how the atoms share the space.", "Our own script averages the atoms' charges, and gives any maximum of the density on a bond between two like atoms of a non-metal or metalloid to those atoms.", "Electrons between the atoms, as in an electride, count as an atom's unless the density has a maximum there."], "structure": {"cell": {"a": 18.639, "b": 4.286, "c": 8.552, "beta": 103.04}, "sites": [["La", "4i", 0.1647, 0, 0.5821], ["La", "4i", 0.1662, 0, 0.0828], ["La", "4i", 0.4997, 0, 0.2546], ["As", "2a", 0, 0, 0], ["As", "4i", 0.3324, 0, 0.6682], ["P", "2c", 0, 0, 0.5], ["S", "4i", 0.3323, 0, 0.165]], "relaxed_in": "r²SCAN+rVV10", "starting_structure": "a calculated one from the Alexandria database"}, "values": {"mean_charges_e": {"La": 1.66, "As": -1.73, "P": -1.8, "S": -1.47}, "mean_basin_volumes_Å3": {"La": 22.8, "As": 34.4, "P": 32.7, "S": 30.1}}, "ground_state": {"method": "r²SCAN+rVV10", "program": "our DFT code", "energy_above_hull_meV_per_atom": 7, "magnetic_order": "none"}, "run_times": {"this_property": ["Our DFT code, r²SCAN+rVV10 single point with Bader charges (12 atoms, 288 k-points): 24 s on 16 vCPUs (AMD EPYC)."]}}